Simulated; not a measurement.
{"material": "amorphous SiO₂/largely crystalline HfO₂ with an oxide layer of 75% Na and 25% In", "family": "dipole layers between amorphous silica and largely crystalline hafnia", "design": {"dopant": "In", "codopant": "Na", "share": 75}, "added_cations_1e14_per_cm2": {"In": 1.81, "Na": 5.44}, "method": "Learned potentials made this structure. NEP89 quenched the two films, and PET-MAD relaxed them, and then, with every mass set to 25 u, melted the middle of the stack at 5000 K, held it at 3200 K for 4.5 ps, cooled it to 1400 K in 9 ps and then to 100 K, and relaxed it. r²SCAN at 500 eV (PAW, Γ point, dipole correction) then relaxed it for up to 12 steps, towards 0.12 eV/Å. Atoms tagged 0 stayed where the potentials put them, and those tagged 2 moved as one body. The undoped stacks' and crystalline oxides' values were calculated beforehand in the DFT code, with the same PAW files. A threshold shift is the vacuum step of a blank, which is the same stack with a layer of HfO₂, less this stack's.", "check_against_measurements": "This method missed its check: for six elements, differences between mean shifts were 0.32 V off, where 0.25 was allowed and predicting no change gives 0.44. That supports a large change's direction, and not its size. The other quantities are unchecked. No measured shift was compared for In. No measured shift was compared for Na.", "limits": "There is no silicon channel, gate metal or fixed charge, and the layer was put at the interface by hand. The potentials have no explicit long-range electrostatics. PET-MAD's energies favour large dipoles more than r²SCAN's do, so it probably exaggerates differences between layers. The slab's free faces can set its gap. The melt's height is fixed by an assumed volume for each oxide, which the added thickness mostly repeats.", "note": "This is one small glass. Its step scatters from glass to glass by 0.6 to 1.2 V, depending on the layer, so only the mean of many is a prediction. A state's shares are as the DFT code divides it among the atoms, and another division would give other shares.", "zero_of_the_shifts": "The blank only adds HfO₂ to HfO₂, which should shift nothing, yet its vacuum step lies 0.26 ± 0.05 V from that of the stack with no layer, for an unknown cause. So the zero of these shifts is unsure by about that much, and those from the blank were mostly more negative than the measured ones.", "threshold_shift_of_all_cells_V": {"mean": -1.382, "standard_error": 0.087, "cells": 126, "mean_from_the_stack_with_no_layer": -1.115}, "r2SCAN": {"vacuum_step_hafnia_less_silica_eV": 1.369, "slab_gap_eV": 2.918, "highest_filled_state_shares": {"Si": 0.0, "O": 0.95, "Hf": 0.03, "Na": 0.01, "In": 0.01}, "lowest_empty_state_shares": {"Si": 0.21, "O": 0.68, "Hf": 0.0, "Na": 0.1, "In": 0.01}, "threshold_shift_V": -3.461, "largest_force_left_eV_per_angstrom": 0.12, "dopants": {"In": {"effective_coordination_number": 5.2, "oxygen_bond_angstrom": 2.193, "share_of_its_oxygens_on_Si": 0.11, "share_of_its_oxygens_on_Hf": 0.78}, "Na": {"effective_coordination_number": 3.49, "oxygen_bond_angstrom": 2.351, "share_of_its_oxygens_on_Si": 0.63, "share_of_its_oxygens_on_Hf": 0.37}}, "Si_O_Si_bridges": 45, "oxygens_on_one_Si": 6, "O_O_bonds": 0}, "structure_from_the_learned_potentials": {"cell_angstrom": [10.5, 10.5, 28.0], "elements": "Si O Si Si Si O O O O Si O O Si O O O O O Si O O Si O O Si Si O Si O Si O O O O Si O O Si O Si O O O Si Si O Si Si Si O Si O O O Si O O O O O O O O Si O O O O O Si O O O Hf Hf Hf Hf Hf Hf O Hf O Hf O O O O O Hf Hf O O O O Hf O O O Hf O O O O O Hf O O O O Hf Hf Hf Hf O O O O O O O O Hf O Hf O O O Hf O O O O Hf O O O O Hf O Hf O O Hf O Na Na O In Na Na O O O In O Na O Na", "tags": "11110110001110111110001100100110001001000111100100111100011001000011011112122121111121212221122221111212121121221211221111211221112211222222122211111111111111", "positions_angstrom": [[9.09, 8.515, 11.902], [9.249, 10.163, 11.826], [6.272, 7.557, 13.08], [2.164, 7.179, 9.369], [8.864, 7.868, 6.188], [0.926, 4.791, 11.844], [9.464, 4.332, 10.138], [5.533, 2.681, 6.526], [7.373, 4.471, 5.886], [2.384, 2.802, 8.741], [1.845, 9.731, 13.25], [8.832, 1.218, 9.652], [5.082, 4.976, 11.689], [10.433, 10.126, 8.417], [4.494, 9.944, 10.059], [6.985, 10.152, 10.674], [8.859, 8.023, 10.328], [3.128, 1.579, 9.52], [7.788, 7.495, 9.234], [9.747, 3.645, 5.237], [7.304, 3.575, 8.33], [9.928, 2.061, 5.617], [5.852, 7.644, 14.604], [10.392, 7.969, 12.604], [4.35, 5.27, 8.646], [6.373, 3.944, 7.036], [2.342, 8.187, 10.511], [0.784, 9.171, 7.405], [3.167, 4.187, 8.527], [2.118, 5.416, 12.826], [1.872, 4.747, 14.23], [6.188, 0.344, 5.507], [8.029, 0.079, 7.352], [1.421, 7.861, 8.09], [0.604, 4.576, 10.293], [2.064, 2.247, 7.278], [4.922, 0.519, 7.86], [5.921, 2.045, 11.826], [10.311, 8.581, 6.268], [8.949, 4.845, 6.019], [3.718, 6.763, 8.725], [2.235, 7.01, 12.923], [7.789, 8.034, 12.736], [8.483, 4.6, 8.865], [4.61, 0.94, 9.43], [1.906, 10.106, 6.721], [2.13, 1.106, 6.145], [8.215, 0.622, 11.036], [5.07, 1.144, 6.36], [5.334, 5.141, 7.377], [5.756, 9.134, 10.691], [5.349, 8.563, 12.127], [5.623, 1.925, 10.16], [7.66, 5.899, 9.329], [7.746, 10.481, 5.747], [3.649, 1.097, 5.561], [9.071, 6.394, 5.514], [5.098, 5.038, 10.066], [5.884, 3.645, 12.143], [9.815, 1.931, 7.246], [0.899, 1.515, 5.146], [4.998, 1.116, 12.661], [9.45, 4.824, 7.576], [9.256, 0.728, 8.185], [8.181, 7.773, 7.674], [7.981, 8.925, 5.307], [1.245, 5.818, 9.51], [7.595, 1.836, 11.896], [8.751, 1.072, 5.03], [1.299, 8.249, 13.451], [6.269, 8.053, 9.55], [1.134, 3.157, 9.679], [3.673, 8.813, 16.047], [7.066, 9.07, 22.541], [5.318, 7.868, 16.619], [8.816, 6.485, 21.442], [5.313, 1.234, 21.44], [3.53, 5.383, 18.804], [5.313, 6.483, 21.444], [9.053, 2.826, 15.74], [6.815, 5.072, 18.872], [7.073, 0.906, 17.245], [8.893, 1.969, 17.5], [1.07, 8.005, 15.04], [1.812, 10.364, 22.911], [0.016, 8.141, 17.499], [0.068, 5.077, 20.963], [1.375, 5.7, 16.917], [0.065, 9.072, 22.542], [1.813, 6.484, 21.447], [0.061, 10.326, 20.958], [1.768, 0.886, 19.34], [1.806, 6.389, 19.365], [3.562, 10.321, 20.956], [0.065, 3.82, 22.544], [7.065, 2.347, 21.152], [1.812, 2.67, 22.967], [3.638, 1.413, 17.43], [8.669, 7.365, 17.599], [2.202, 3.874, 18.655], [8.733, 6.123, 19.28], [8.816, 7.921, 22.969], [9.426, 5.489, 16.992], [5.313, 10.362, 22.913], [7.059, 10.031, 18.753], [0.065, 7.602, 21.152], [7.456, 3.336, 18.112], [3.856, 6.547, 17.187], [8.812, 10.363, 22.917], [3.627, 10.349, 18.809], [8.815, 1.234, 21.442], [3.565, 9.07, 22.54], [0.109, 9.823, 18.816], [1.814, 7.924, 22.97], [5.422, 0.999, 19.324], [8.904, 5.112, 14.287], [7.066, 10.32, 20.956], [3.563, 7.596, 21.155], [0.058, 0.647, 17.29], [8.742, 8.851, 19.085], [2.103, 9.088, 18.346], [5.573, 2.332, 17.53], [0.064, 2.354, 21.149], [1.632, 2.23, 17.707], [7.232, 8.683, 17.047], [7.065, 7.597, 21.153], [8.811, 5.112, 22.914], [2.001, 7.669, 16.758], [8.798, 0.861, 19.304], [1.446, 2.675, 15.833], [5.314, 2.67, 22.966], [3.56, 5.069, 20.96], [0.293, 5.139, 18.563], [5.315, 6.342, 19.405], [7.062, 5.071, 20.958], [3.563, 2.347, 21.153], [5.312, 5.111, 22.916], [3.563, 3.818, 22.544], [8.816, 2.671, 22.97], [1.811, 1.236, 21.438], [5.036, 3.945, 18.612], [5.314, 7.921, 22.967], [7.064, 3.818, 22.542], [1.814, 5.113, 22.923], [3.552, 3.416, 14.917], [2.146, 10.232, 11.139], [5.165, 9.088, 18.401], [7.589, 4.437, 15.693], [0.823, 0.564, 14.902], [4.057, 9.874, 13.872], [3.564, 4.908, 12.209], [6.018, 6.104, 12.381], [6.839, 6.103, 17.103], [0.145, 4.449, 15.371], [5.777, 3.35, 15.848], [4.431, 8.688, 7.937], [10.332, 3.191, 18.299], [8.331, 4.275, 12.351]]}, "structure_after_r2SCAN": {"cell_angstrom": [10.5, 10.5, 28.0], "elements": "Si O Si Si Si O O O O Si O O Si O O O O O Si O O Si O O Si Si O Si O Si O O O O Si O O Si O Si O O O Si Si O Si Si Si O Si O O O Si O O O O O O O O Si O O O O O Si O O O Hf Hf Hf Hf Hf Hf O Hf O Hf O O O O O Hf Hf O O O O Hf O O O Hf O O O O O Hf O O O O Hf Hf Hf Hf O O O O O O O O Hf O Hf O O O Hf O O O O Hf O O O O Hf O Hf O O Hf O Na Na O In Na Na O O O In O Na O Na", "tags": "11110110001110111110001100100110001001000111100100111100011001000011011112122121111121212221122221111212121121221211221111211221112211222222122211111111111111", "positions_angstrom": [[9.08, 8.4, 11.969], [9.234, 10.054, 11.889], [6.19, 7.475, 13.061], [2.168, 7.21, 9.394], [8.864, 7.868, 6.188], [0.896, 4.539, 11.828], [9.446, 4.314, 10.116], [5.533, 2.681, 6.526], [7.373, 4.471, 5.886], [2.384, 2.802, 8.741], [1.901, 9.388, 13.437], [8.839, 1.162, 9.683], [5.102, 4.876, 11.601], [10.433, 10.126, 8.417], [4.533, 9.924, 10.025], [7.018, 10.065, 10.643], [8.859, 7.949, 10.368], [3.165, 1.614, 9.524], [7.796, 7.476, 9.239], [9.747, 3.645, 5.237], [7.304, 3.575, 8.33], [9.928, 2.061, 5.617], [5.68, 7.493, 14.557], [10.348, 7.821, 12.72], [4.35, 5.27, 8.646], [6.373, 3.944, 7.036], [2.383, 8.287, 10.466], [0.784, 9.171, 7.405], [3.167, 4.187, 8.527], [2.168, 5.123, 12.723], [2.096, 4.358, 14.089], [6.188, 0.344, 5.507], [8.029, 0.079, 7.352], [1.421, 7.861, 8.09], [0.585, 4.538, 10.272], [2.064, 2.247, 7.278], [4.922, 0.519, 7.86], [5.898, 1.968, 11.791], [10.311, 8.581, 6.268], [8.949, 4.845, 6.019], [3.718, 6.763, 8.725], [2.189, 6.722, 12.675], [7.738, 7.927, 12.76], [8.477, 4.593, 8.853], [4.622, 0.93, 9.427], [1.906, 10.106, 6.721], [2.13, 1.106, 6.145], [8.231, 0.522, 11.063], [5.07, 1.144, 6.36], [5.334, 5.141, 7.377], [5.767, 9.083, 10.669], [5.327, 8.522, 12.095], [5.696, 1.879, 10.111], [7.659, 5.887, 9.299], [7.746, 10.481, 5.747], [3.649, 1.097, 5.561], [9.071, 6.394, 5.514], [5.195, 4.987, 9.987], [5.934, 3.573, 12.086], [9.815, 1.931, 7.246], [0.899, 1.515, 5.146], [4.831, 1.088, 12.515], [9.45, 4.824, 7.576], [9.256, 0.728, 8.185], [8.181, 7.773, 7.674], [7.981, 8.925, 5.307], [1.245, 5.848, 9.603], [7.555, 1.694, 11.943], [8.751, 1.072, 5.03], [1.357, 7.896, 13.47], [6.267, 8.009, 9.522], [1.078, 3.153, 9.576], [3.761, 8.318, 16.497], [7.178, 8.245, 22.234], [5.435, 7.101, 16.654], [8.928, 5.661, 21.135], [5.425, 0.409, 21.132], [3.642, 4.512, 18.531], [5.426, 5.658, 21.136], [9.174, 1.932, 15.384], [6.926, 4.246, 18.583], [7.182, 0.091, 16.945], [9.003, 1.144, 17.18], [1.361, 7.355, 14.981], [1.924, 9.54, 22.603], [0.064, 7.382, 17.227], [0.181, 4.252, 20.656], [1.387, 4.92, 16.702], [0.177, 8.248, 22.234], [1.926, 5.659, 21.139], [0.173, 9.502, 20.65], [1.932, 0.109, 18.976], [1.918, 5.554, 19.036], [3.674, 9.497, 20.648], [0.177, 2.995, 22.236], [7.177, 1.522, 20.844], [1.924, 1.846, 22.66], [3.758, 0.608, 16.987], [8.765, 6.574, 17.365], [2.304, 3.034, 18.346], [8.849, 5.292, 19.014], [8.928, 7.096, 22.662], [9.461, 4.641, 16.774], [5.426, 9.538, 22.605], [7.189, 9.249, 18.521], [0.177, 6.778, 20.844], [7.582, 2.547, 17.751], [3.908, 5.744, 16.908], [8.924, 9.538, 22.609], [3.717, 9.443, 18.369], [8.928, 0.41, 21.134], [3.677, 8.245, 22.233], [0.181, 9.057, 18.561], [1.926, 7.099, 22.663], [5.488, 0.19, 18.968], [9.07, 4.412, 14.117], [7.178, 9.495, 20.649], [3.676, 6.771, 20.847], [0.186, -0.138, 16.961], [8.84, 8.029, 18.865], [2.075, 8.192, 18.409], [5.674, 1.499, 17.213], [0.176, 1.53, 20.842], [1.758, 1.419, 17.348], [7.345, 7.904, 16.829], [7.177, 6.772, 20.845], [8.923, 4.288, 22.606], [2.047, 6.862, 16.772], [8.928, 0.056, 18.988], [1.573, 2.049, 15.493], [5.426, 1.846, 22.659], [3.672, 4.245, 20.653], [0.342, 4.274, 18.354], [5.425, 5.516, 19.074], [7.174, 4.246, 20.651], [3.675, 1.522, 20.845], [5.424, 4.287, 22.608], [3.675, 2.994, 22.236], [8.928, 1.846, 22.662], [1.924, 0.411, 21.131], [5.164, 3.116, 18.298], [5.427, 7.097, 22.659], [7.176, 2.994, 22.234], [1.926, 4.289, 22.615], [3.694, 2.776, 14.594], [2.802, 10.105, 11.617], [5.389, 8.19, 18.42], [7.761, 3.592, 15.476], [0.377, 0.318, 14.537], [3.944, 9.588, 14.56], [3.549, 4.691, 11.933], [5.943, 6.045, 12.319], [6.908, 5.348, 16.828], [0.324, 3.809, 15.145], [5.917, 2.538, 15.523], [4.414, 8.69, 7.96], [10.444, 2.352, 17.982], [8.341, 4.005, 12.183]]}, "run_times": ["melt and quench of 2 cells with the learned potential PET-MAD, 64 runs (158 atoms): 2,750 to 7,012 s each on 4 vCPUs (AMD EPYC, Intel Xeon).", "r²SCAN relaxation, 126 runs (158 atoms): 117 to 786 s each on 16 vCPUs (AMD EPYC, Intel Xeon).", "HSE06 single point, 4 runs (158 atoms): 365 to 646 s each on 16 vCPUs (AMD EPYC)."]}